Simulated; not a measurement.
{"formula": "ZrNbGeC", "space_group": "P-3m1", "property": "Bader charges", "method": {"name": "r²SCAN, with Bader's analysis of the density", "program": "our DFT code", "known_error": "In our tests on over 100 crystals, our DFT code's and VASP's mean charges of an element differed by 0.01 e in the median, and by about 0.3 e at most, in perchlorates, where our DFT code's match a calculation with all the electrons."}, "notes": ["Sites are numbered by element in the order of the structure's list, and are given only where an element's atoms differ by 0.05 e or more.", "A Bader charge is not an oxidation state: in a salt it's usually smaller, and in an alloy it also counts how the atoms share the space.", "Our own script averages the atoms' charges, and gives any maximum of the density on a bond between two like atoms of a non-metal or metalloid to those atoms.", "Electrons between the atoms, as in an electride, count as an atom's unless the density has a maximum there."], "values": {"mean_charges_e": {"Zr": 1.66, "Nb": 1.38, "Ge": -1.03, "C": -2.01}, "charges_of_unlike_sites_e": {"C1": -2.15, "C2": -1.87}, "mean_basin_volumes_Å3": {"Zr": 13.3, "Nb": 13.3, "Ge": 22.1, "C": 13.1}}, "structure": {"cell": {"a": 3.297, "c": 13.109}, "sites": [["Zr", "2d", "1/3", "2/3", 0.0985], ["Nb", "2d", "1/3", "2/3", 0.4129], ["Ge", "2d", "1/3", "2/3", 0.7389], ["C", "1a", 0, 0, 0], ["C", "1b", 0, 0, 0.5]], "relaxed_in": "r²SCAN", "starting_structure": "a calculated one from the Open Quantum Materials Database"}, "ground_state": {"method": "r²SCAN", "program": "our DFT code", "energy_above_hull_meV_per_atom": 53, "magnetic_order": "none"}, "run_times": {"this_property": ["Our DFT code, r²SCAN single point with Bader charges (8 atoms, 900 k-points): 21 s on 4 vCPUs (AMD EPYC)."]}}